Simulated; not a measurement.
{"formula": "CeSb", "space_group": "Fm-3m", "property": "Bader charges", "method": {"name": "r²SCAN+rVV10, with Bader's analysis of the density", "program": "our DFT code", "known_error": "In our tests on over 100 crystals, our DFT code's and VASP's mean charges of an element differed by 0.01 e in the median, and by about 0.3 e at most, in perchlorates, where our DFT code's match a calculation with all the electrons."}, "notes": ["A Bader charge is not an oxidation state: in a salt it's usually smaller, and in an alloy it also counts how the atoms share the space.", "Our own script averages the atoms' charges, and gives any maximum of the density on a bond between two like atoms of a non-metal or metalloid to those atoms.", "Electrons between the atoms, as in an electride, count as an atom's unless the density has a maximum there.", "The values leave out spin–orbit coupling.", "The remaining notes are on the crystal's structure and ground state.", "r²SCAN leaves the 4f electron of trivalent Ce at the Fermi level, which can make an insulator a metal. A partly filled 4f shell has several states in r²SCAN, and a calculation can end in one that is up to 0.1 eV per atom above the lowest.", "r²SCAN+rVV10 can give a metal moments that are too large, or that the real one lacks, and can choose the wrong order."], "caution": "The crystal's structure or ground state is in some doubt; see the notes after the results.", "values": {"mean_charges_e": {"Ce": 1.57, "Sb": -1.57}, "mean_basin_volumes_Å3": {"Ce": 23.5, "Sb": 43.6}}, "structure": {"cell": {"a": 6.451}, "sites": [["Ce", "4a", 0, 0, 0], ["Sb", "4b", 0.5, 0.5, 0.5]], "relaxed_in": "r²SCAN+rVV10", "starting_structure": "a calculated one from the Materials Project"}, "ground_state": {"method": "r²SCAN+rVV10", "program": "our DFT code", "energy_above_hull_meV_per_atom": 0, "magnetic_order": "antiferromagnetic", "kind_of_order_is_decided_in_this_method": false}, "notes_on_the_results": {"notes": ["The remaining notes are on the crystal's structure and ground state.", "The magnetic order is undecided, since the lowest states are too close to rank with confidence."]}, "run_times": {"this_property": ["Our DFT code, r²SCAN+rVV10 single point with Bader charges (4 atoms, 1,728 k-points, spin-polarised): 27 s on 16 vCPUs (AMD EPYC)."]}}